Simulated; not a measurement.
{"series": "H beside an impurity on one In site of amorphous In₃GaZn₂O₈ (at In3) in a stack of amorphous Al₂O₃ on amorphous In₃GaZn₂O₈, by the impurity", "what_changes": "the impurity", "about": "These values are gathered from the members' own records, and the series may have further members that aren't given here. A pair of members is compared in the methods that have both. The methods disagree on it if two put it in opposite orders, each by more than any stated margin, and it's otherwise too close to tell if one is within that margin. Signs are counted likewise. A percentage is null where the mean size is within the margin. Agreement between methods doesn't show that they're right.", "quantities": [{"quantity": "the binding energy against the free atoms or radicals, in eV, with the Fermi level at mid-gap in amorphous In₃GaZn₂O₈", "methods_and_checks": ["Plane-wave PAW DFT, with waves that fade out about a cutoff of 510 eV and end at 561, the one k-point (¼, ¼, ¼) and 0.01 eV of Gaussian smearing. The meta-GGA r²SCAN and the screened hybrid HSE06 each relaxed all the atoms, at a fixed lattice. The learned potential PET-MAD proposed the forms. Each defect is in its lowest held charge, and a group such as OH is whole unless a note says otherwise. A layer's band edges are calculated apart, in the same functional on a k-mesh, and lined up by the potential at its inner atoms. They are the bulk material's, and lack a thin layer's confinement, though a monolayer's are those of the lone sheet. A crystal's have r²SCAN's shift from spin–orbit coupling, which nothing else has, and a glass's lie in the tails of its bands. Against 10 measured activation energies of H₂'s reaction with dangling bonds and of the H's loss, with zero-point terms, HSE06 was 0.35 eV off on average (16% of their size). That missed our marks, but beat predicting no change between like cases. The others' mean misses were: HISS 0.36 eV (17%), r²SCAN 0.39 eV (18%). At the Si and Ge of a channel, its barriers counted from H₂ in the gas were on average 0.33 eV too low (21%), and its energies to free an H atom 0.48 eV too high (18%). Some of the measured barriers count from H₂ dissolved in the oxide, which could move that first error by 0.1 eV (6%) either way. Those are all in Si, SiGe, SiC or SiO₂, and no other material's, passivant's or step's energy was checked. r²SCAN's anharmonic X–H stretches were on average 2.6% from 12 measured ones, some of them on free surfaces. That failed our check, as it did no better between like cases than predicting no change. Against 10 measured levels of dangling bonds at Si and SiC under SiO₂, HSE06 was 0.58 eV off on average (28% of the gap). That failed our check, as it did no better between like cases than predicting no change. On Si its +1/0 levels were on average 0.31 eV too low (28%), and its 0/−1 levels 0.13 eV too high (12%). On SiC those of a C adatom over a second-layer C, which may not be the measured centre, were 2.01 eV too high (62%). Against 46 measured levels of main-group defects in bulk crystals, placed in the middle of such stacks' channels, HSE06 gave a value for 43, and was 0.13 eV off on average (7% of the gap). That missed our marks, but beat predicting no change between like cases. Against 24 measured levels of transition metals placed likewise, HSE06 was 0.18 eV off on average (13% of the gap). That passed our check. Against 9 measured levels in insulators, which are less surely assigned, HSE06 gave a value for 7, and was 0.54 eV off on average (8% of the insulator's calculated gap), mostly too low. That missed our marks, but beat predicting no change between like cases. Against 36 measured valence offsets at insulators, HSE06 was 0.73 eV off on average (36% of their size), mostly too low. That missed our marks, but beat predicting no change between like cases. HSE06's isotropic hyperfine couplings were a median of 22% from 9 measured ones. That missed our marks, but beat predicting no change between like cases."], "members": [{"member": "Al", "note": "At mid-gap HSE06 has the charge 0 when bare, and +1 with the passivant. Bare: In charge +2 the atoms ended in different forms in HSE06 and r²SCAN, so part of their difference is one of structure. Bare: In HSE06's charge +2 the stack's own anions have bonded to each other (O138–O266), which takes two holes. A level that makes such a bond may be the stack's own, and the search reaches it beside only some defects. With the passivant: In charge 0 the atoms ended in different forms in HSE06 and r²SCAN, so part of their difference is one of structure.", "HSE06": 4.9, "HISS": 5.07, "r²SCAN": 4.5}, {"member": "Ge", "note": "At mid-gap HSE06 has the charge +1 when bare, and +2 with the passivant.", "HSE06": 4.62, "HISS": 4.79, "r²SCAN": 4.21}, {"member": "Hf", "note": "At mid-gap HSE06 has the charge +1 when bare, and +2 with the passivant.", "HSE06": 4.14, "HISS": 4.22, "r²SCAN": 3.83}, {"member": "Mg", "note": "At mid-gap HSE06 has the charge +1 when bare, and 0 with the passivant. Bare: In HSE06 these atoms have left their sites in the clean stack, by up to 2.1 Å: in charge +1, O138. The energies and levels of such a charge include that rearrangement. Bare: In charge +1 the atoms ended in different forms in HSE06 and r²SCAN, so part of their difference is one of structure. Bare: In HSE06's charge +1 the stack's own anions have bonded to each other (O104–O138), which takes two holes. A level that makes such a bond may be the stack's own, and the search reaches it beside only some defects. With the passivant: In HSE06's charge +2 the stack's own anions have bonded to each other (O138–O266), which takes two holes. A level that makes such a bond may be the stack's own, and the search reaches it beside only some defects.", "HISS": 4.4, "r²SCAN": 4.74}, {"member": "Si", "note": "At mid-gap HSE06 has the charge +1 when bare, and +2 with the passivant. Bare: In charge +1 the atoms ended in different forms in HSE06 and r²SCAN, so part of their difference is one of structure. With the passivant: In HSE06 these atoms have left their sites in the clean stack, by up to 2.3 Å: in charge +2, Si271 and O266. The energies and levels of such a charge include that rearrangement.", "HSE06": 4.25, "HISS": 4.57, "r²SCAN": 3.85}, {"member": "Sn", "note": "At mid-gap HSE06 has the charge +1 when bare, and +2 with the passivant.", "HSE06": 4.14, "HISS": 4.22, "r²SCAN": 3.83}, {"member": "Ti", "note": "At mid-gap HSE06 has the charge +1 when bare, and +2 with the passivant.", "HSE06": 4.15, "HISS": 4.22, "r²SCAN": 3.83}, {"member": "W", "note": "At mid-gap HSE06 has the charge +3 when bare, and +4 with the passivant. With the passivant: In HSE06 these atoms have left their sites in the clean stack, by up to 2.0 Å: in charge +4, In6; in charge +2 and +1, O74 and O104. The energies and levels of such a charge include that rearrangement. With the passivant: In HSE06's charge +4 the stack has rebonded well beyond the defect, and an atom over 5 Å away has moved by over 1 Å. Its energy and levels include that rearrangement."}]}, {"quantity": "the energy that passivation takes up, in eV, with atoms exchanged with their elements and the Fermi level at mid-gap in amorphous In₃GaZn₂O₈", "methods_and_checks": ["Plane-wave PAW DFT, with waves that fade out about a cutoff of 510 eV and end at 561, the one k-point (¼, ¼, ¼) and 0.01 eV of Gaussian smearing. The meta-GGA r²SCAN and the screened hybrid HSE06 each relaxed all the atoms, at a fixed lattice. The learned potential PET-MAD proposed the forms. Each defect is in its lowest held charge, and a group such as OH is whole unless a note says otherwise. A layer's band edges are calculated apart, in the same functional on a k-mesh, and lined up by the potential at its inner atoms. They are the bulk material's, and lack a thin layer's confinement, though a monolayer's are those of the lone sheet. A crystal's have r²SCAN's shift from spin–orbit coupling, which nothing else has, and a glass's lie in the tails of its bands. Against 10 measured activation energies of H₂'s reaction with dangling bonds and of the H's loss, with zero-point terms, HSE06 was 0.35 eV off on average (16% of their size). That missed our marks, but beat predicting no change between like cases. The others' mean misses were: HISS 0.36 eV (17%), r²SCAN 0.39 eV (18%). At the Si and Ge of a channel, its barriers counted from H₂ in the gas were on average 0.33 eV too low (21%), and its energies to free an H atom 0.48 eV too high (18%). Some of the measured barriers count from H₂ dissolved in the oxide, which could move that first error by 0.1 eV (6%) either way. Those are all in Si, SiGe, SiC or SiO₂, and no other material's, passivant's or step's energy was checked. r²SCAN's anharmonic X–H stretches were on average 2.6% from 12 measured ones, some of them on free surfaces. That failed our check, as it did no better between like cases than predicting no change. Against 10 measured levels of dangling bonds at Si and SiC under SiO₂, HSE06 was 0.58 eV off on average (28% of the gap). That failed our check, as it did no better between like cases than predicting no change. On Si its +1/0 levels were on average 0.31 eV too low (28%), and its 0/−1 levels 0.13 eV too high (12%). On SiC those of a C adatom over a second-layer C, which may not be the measured centre, were 2.01 eV too high (62%). Against 46 measured levels of main-group defects in bulk crystals, placed in the middle of such stacks' channels, HSE06 gave a value for 43, and was 0.13 eV off on average (7% of the gap). That missed our marks, but beat predicting no change between like cases. Against 24 measured levels of transition metals placed likewise, HSE06 was 0.18 eV off on average (13% of the gap). That passed our check. Against 9 measured levels in insulators, which are less surely assigned, HSE06 gave a value for 7, and was 0.54 eV off on average (8% of the insulator's calculated gap), mostly too low. That missed our marks, but beat predicting no change between like cases. Against 36 measured valence offsets at insulators, HSE06 was 0.73 eV off on average (36% of their size), mostly too low. That missed our marks, but beat predicting no change between like cases. HSE06's isotropic hyperfine couplings were a median of 22% from 9 measured ones. That missed our marks, but beat predicting no change between like cases."], "members": [{"member": "Al", "note": "At mid-gap HSE06 has the charge 0 when bare, and +1 with the passivant. Bare: In charge +2 the atoms ended in different forms in HSE06 and r²SCAN, so part of their difference is one of structure. Bare: In HSE06's charge +2 the stack's own anions have bonded to each other (O138–O266), which takes two holes. A level that makes such a bond may be the stack's own, and the search reaches it beside only some defects. With the passivant: In charge 0 the atoms ended in different forms in HSE06 and r²SCAN, so part of their difference is one of structure.", "HSE06": -2.63, "HISS": -2.81, "r²SCAN": -2.16}, {"member": "Ge", "note": "At mid-gap HSE06 has the charge +1 when bare, and +2 with the passivant.", "HSE06": -2.35, "HISS": -2.53, "r²SCAN": -1.88}, {"member": "Hf", "note": "At mid-gap HSE06 has the charge +1 when bare, and +2 with the passivant.", "HSE06": -1.88, "HISS": -1.95, "r²SCAN": -1.5}, {"member": "Mg", "note": "At mid-gap HSE06 has the charge +1 when bare, and 0 with the passivant. Bare: In HSE06 these atoms have left their sites in the clean stack, by up to 2.1 Å: in charge +1, O138. The energies and levels of such a charge include that rearrangement. Bare: In charge +1 the atoms ended in different forms in HSE06 and r²SCAN, so part of their difference is one of structure. Bare: In HSE06's charge +1 the stack's own anions have bonded to each other (O104–O138), which takes two holes. A level that makes such a bond may be the stack's own, and the search reaches it beside only some defects. With the passivant: In HSE06's charge +2 the stack's own anions have bonded to each other (O138–O266), which takes two holes. A level that makes such a bond may be the stack's own, and the search reaches it beside only some defects.", "HSE06": -2.16, "HISS": -2.14, "r²SCAN": -2.41}, {"member": "Si", "note": "At mid-gap HSE06 has the charge +1 when bare, and +2 with the passivant. Bare: In charge +1 the atoms ended in different forms in HSE06 and r²SCAN, so part of their difference is one of structure. With the passivant: In HSE06 these atoms have left their sites in the clean stack, by up to 2.3 Å: in charge +2, Si271 and O266. The energies and levels of such a charge include that rearrangement.", "HSE06": -1.99, "HISS": -2.31, "r²SCAN": -1.52}, {"member": "Sn", "note": "At mid-gap HSE06 has the charge +1 when bare, and +2 with the passivant.", "HSE06": -1.87, "HISS": -1.95, "r²SCAN": -1.5}, {"member": "Ti", "note": "At mid-gap HSE06 has the charge +1 when bare, and +2 with the passivant.", "HSE06": -1.88, "HISS": -1.96, "r²SCAN": -1.5}, {"member": "W", "note": "At mid-gap HSE06 has the charge +3 when bare, and +4 with the passivant. With the passivant: In HSE06 these atoms have left their sites in the clean stack, by up to 2.0 Å: in charge +4, In6; in charge +2 and +1, O74 and O104. The energies and levels of such a charge include that rearrangement. With the passivant: In HSE06's charge +4 the stack has rebonded well beyond the defect, and an atom over 5 Å away has moved by over 1 Å. Its energy and levels include that rearrangement."}]}, {"quantity": "the level +1/0 with the passivant, in eV over the valence edge of amorphous In₃GaZn₂O₈", "methods_and_checks": ["Plane-wave PAW DFT, with waves that fade out about a cutoff of 510 eV and end at 561, the one k-point (¼, ¼, ¼) and 0.01 eV of Gaussian smearing. The meta-GGA r²SCAN and the screened hybrid HSE06 each relaxed all the atoms, at a fixed lattice. The learned potential PET-MAD proposed the forms. Each defect is in its lowest held charge, and a group such as OH is whole unless a note says otherwise. A layer's band edges are calculated apart, in the same functional on a k-mesh, and lined up by the potential at its inner atoms. They are the bulk material's, and lack a thin layer's confinement, though a monolayer's are those of the lone sheet. A crystal's have r²SCAN's shift from spin–orbit coupling, which nothing else has, and a glass's lie in the tails of its bands. Against 10 measured activation energies of H₂'s reaction with dangling bonds and of the H's loss, with zero-point terms, HSE06 was 0.35 eV off on average (16% of their size). That missed our marks, but beat predicting no change between like cases. The others' mean misses were: HISS 0.36 eV (17%), r²SCAN 0.39 eV (18%). At the Si and Ge of a channel, its barriers counted from H₂ in the gas were on average 0.33 eV too low (21%), and its energies to free an H atom 0.48 eV too high (18%). Some of the measured barriers count from H₂ dissolved in the oxide, which could move that first error by 0.1 eV (6%) either way. Those are all in Si, SiGe, SiC or SiO₂, and no other material's, passivant's or step's energy was checked. r²SCAN's anharmonic X–H stretches were on average 2.6% from 12 measured ones, some of them on free surfaces. That failed our check, as it did no better between like cases than predicting no change. Against 10 measured levels of dangling bonds at Si and SiC under SiO₂, HSE06 was 0.58 eV off on average (28% of the gap). That failed our check, as it did no better between like cases than predicting no change. On Si its +1/0 levels were on average 0.31 eV too low (28%), and its 0/−1 levels 0.13 eV too high (12%). On SiC those of a C adatom over a second-layer C, which may not be the measured centre, were 2.01 eV too high (62%). Against 46 measured levels of main-group defects in bulk crystals, placed in the middle of such stacks' channels, HSE06 gave a value for 43, and was 0.13 eV off on average (7% of the gap). That missed our marks, but beat predicting no change between like cases. Against 24 measured levels of transition metals placed likewise, HSE06 was 0.18 eV off on average (13% of the gap). That passed our check. Against 9 measured levels in insulators, which are less surely assigned, HSE06 gave a value for 7, and was 0.54 eV off on average (8% of the insulator's calculated gap), mostly too low. That missed our marks, but beat predicting no change between like cases. Against 36 measured valence offsets at insulators, HSE06 was 0.73 eV off on average (36% of their size), mostly too low. That missed our marks, but beat predicting no change between like cases. HSE06's isotropic hyperfine couplings were a median of 22% from 9 measured ones. That missed our marks, but beat predicting no change between like cases."], "members": [{"member": "Al", "note": "In HSE06 these two charges are never the lowest together. Bare: In charge +2 the atoms ended in different forms in HSE06 and r²SCAN, so part of their difference is one of structure. Bare: In HSE06's charge +2 the stack's own anions have bonded to each other (O138–O266), which takes two holes. A level that makes such a bond may be the stack's own, and the search reaches it beside only some defects. With the passivant: In charge 0 the atoms ended in different forms in HSE06 and r²SCAN, so part of their difference is one of structure.", "HSE06": 3.93, "HISS": 4.8, "TASK": 3.01, "r²SCAN": 4.83}, {"member": "Mg", "note": "In HSE06 these two charges are never the lowest together. Bare: In HSE06 these atoms have left their sites in the clean stack, by up to 2.1 Å: in charge +1, O138. The energies and levels of such a charge include that rearrangement. Bare: In charge +1 the atoms ended in different forms in HSE06 and r²SCAN, so part of their difference is one of structure. Bare: In HSE06's charge +1 the stack's own anions have bonded to each other (O104–O138), which takes two holes. A level that makes such a bond may be the stack's own, and the search reaches it beside only some defects. With the passivant: In HSE06's charge +2 the stack's own anions have bonded to each other (O138–O266), which takes two holes. A level that makes such a bond may be the stack's own, and the search reaches it beside only some defects.", "HSE06": 0.31, "HISS": 0.81, "TASK": -0.63, "r²SCAN": -0.28}], "agreement": {"margin": 0.05, "HISS against HSE06": {"on_each_member's_sign": {"agree": 2, "disagree": 0}, "on_each_pair's_order": {"agree": 1, "disagree": 0}, "mean_difference": 0.685, "mean_absolute_difference_as_percent_of_the_mean_size": 32.3, "mean_absolute_difference_in_changes_between_members_as_percent_of_their_mean_size": 10.2}, "TASK against HSE06": {"on_each_member's_sign": {"agree": 1, "disagree": 1}, "on_each_pair's_order": {"agree": 1, "disagree": 0}, "mean_difference": -0.93, "mean_absolute_difference_as_percent_of_the_mean_size": 43.9, "mean_absolute_difference_in_changes_between_members_as_percent_of_their_mean_size": 0.6}, "r²SCAN against HSE06": {"on_each_member's_sign": {"agree": 1, "disagree": 1}, "on_each_pair's_order": {"agree": 1, "disagree": 0}, "mean_difference": 0.155, "mean_absolute_difference_as_percent_of_the_mean_size": 35.1, "mean_absolute_difference_in_changes_between_members_as_percent_of_their_mean_size": 41.2}}}, {"quantity": "the level +2/+1 with the passivant, in eV over the valence edge of amorphous In₃GaZn₂O₈", "methods_and_checks": ["Plane-wave PAW DFT, with waves that fade out about a cutoff of 510 eV and end at 561, the one k-point (¼, ¼, ¼) and 0.01 eV of Gaussian smearing. The meta-GGA r²SCAN and the screened hybrid HSE06 each relaxed all the atoms, at a fixed lattice. The learned potential PET-MAD proposed the forms. Each defect is in its lowest held charge, and a group such as OH is whole unless a note says otherwise. A layer's band edges are calculated apart, in the same functional on a k-mesh, and lined up by the potential at its inner atoms. They are the bulk material's, and lack a thin layer's confinement, though a monolayer's are those of the lone sheet. A crystal's have r²SCAN's shift from spin–orbit coupling, which nothing else has, and a glass's lie in the tails of its bands. Against 10 measured activation energies of H₂'s reaction with dangling bonds and of the H's loss, with zero-point terms, HSE06 was 0.35 eV off on average (16% of their size). That missed our marks, but beat predicting no change between like cases. The others' mean misses were: HISS 0.36 eV (17%), r²SCAN 0.39 eV (18%). At the Si and Ge of a channel, its barriers counted from H₂ in the gas were on average 0.33 eV too low (21%), and its energies to free an H atom 0.48 eV too high (18%). Some of the measured barriers count from H₂ dissolved in the oxide, which could move that first error by 0.1 eV (6%) either way. Those are all in Si, SiGe, SiC or SiO₂, and no other material's, passivant's or step's energy was checked. r²SCAN's anharmonic X–H stretches were on average 2.6% from 12 measured ones, some of them on free surfaces. That failed our check, as it did no better between like cases than predicting no change. Against 10 measured levels of dangling bonds at Si and SiC under SiO₂, HSE06 was 0.58 eV off on average (28% of the gap). That failed our check, as it did no better between like cases than predicting no change. On Si its +1/0 levels were on average 0.31 eV too low (28%), and its 0/−1 levels 0.13 eV too high (12%). On SiC those of a C adatom over a second-layer C, which may not be the measured centre, were 2.01 eV too high (62%). Against 46 measured levels of main-group defects in bulk crystals, placed in the middle of such stacks' channels, HSE06 gave a value for 43, and was 0.13 eV off on average (7% of the gap). That missed our marks, but beat predicting no change between like cases. Against 24 measured levels of transition metals placed likewise, HSE06 was 0.18 eV off on average (13% of the gap). That passed our check. Against 9 measured levels in insulators, which are less surely assigned, HSE06 gave a value for 7, and was 0.54 eV off on average (8% of the insulator's calculated gap), mostly too low. That missed our marks, but beat predicting no change between like cases. Against 36 measured valence offsets at insulators, HSE06 was 0.73 eV off on average (36% of their size), mostly too low. That missed our marks, but beat predicting no change between like cases. HSE06's isotropic hyperfine couplings were a median of 22% from 9 measured ones. That missed our marks, but beat predicting no change between like cases."], "members": [{"member": "Mg", "note": "In HSE06 these two charges are never the lowest together. Bare: In HSE06 these atoms have left their sites in the clean stack, by up to 2.1 Å: in charge +1, O138. The energies and levels of such a charge include that rearrangement. Bare: In charge +1 the atoms ended in different forms in HSE06 and r²SCAN, so part of their difference is one of structure. Bare: In HSE06's charge +1 the stack's own anions have bonded to each other (O104–O138), which takes two holes. A level that makes such a bond may be the stack's own, and the search reaches it beside only some defects. With the passivant: In HSE06's charge +2 the stack's own anions have bonded to each other (O138–O266), which takes two holes. A level that makes such a bond may be the stack's own, and the search reaches it beside only some defects.", "HSE06": 1.85, "TASK": 0.14, "r²SCAN": 0.35}, {"member": "W", "note": "With the passivant: In HSE06 these atoms have left their sites in the clean stack, by up to 2.0 Å: in charge +4, In6; in charge +2 and +1, O74 and O104. The energies and levels of such a charge include that rearrangement. With the passivant: In HSE06's charge +4 the stack has rebonded well beyond the defect, and an atom over 5 Å away has moved by over 1 Å. Its energy and levels include that rearrangement.", "HSE06": 3.06, "HISS": 3.41, "TASK": 2.35}]}]}